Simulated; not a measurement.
{"formula": "RbTlCdSe2", "space_group": "C2/m", "property": "Bader charges", "method": {"name": "r²SCAN+rVV10, with Bader's analysis of the density", "program": "our DFT code", "known_error": "In our tests on over 100 crystals, our DFT code's and VASP's mean charges of an element differed by 0.01 e in the median, and by about 0.3 e at most, in perchlorates, where our DFT code's match a calculation with all the electrons."}, "notes": ["A Bader charge is not an oxidation state: in a salt it's usually smaller, and in an alloy it also counts how the atoms share the space.", "Our own script averages the atoms' charges, and gives any maximum of the density on a bond between two like atoms of a non-metal or metalloid to those atoms.", "The values leave out spin–orbit coupling.", "The remaining notes are on the crystal's structure and ground state.", "The gap in r²SCAN+rVV10 is typically 20 to 30% too narrow, by our tests."], "caution": "The crystal's structure or ground state is in some doubt; see the notes after the results.", "values": {"mean_charges_e": {"Rb": 0.8, "Tl": 0.4, "Cd": 0.76, "Se": -0.98}, "mean_basin_volumes_Å3": {"Rb": 28.7, "Tl": 36.4, "Cd": 21.7, "Se": 37.5}}, "structure": {"cell": {"a": 17.397, "b": 4.422, "c": 9.764, "beta": 120.18}, "sites": [["Rb", "4i", 0.2307, 0, 0.2377], ["Tl", "4i", 0.435, 0, 0.1028], ["Cd", "4i", 0.0703, 0, 0.4372], ["Se", "4i", 0.1125, 0, 0.7429], ["Se", "4i", 0.3755, 0, 0.6406]], "relaxed_in": "r²SCAN+rVV10", "starting_structure": "a calculated one from the Alexandria database"}, "ground_state": {"method": "r²SCAN+rVV10", "program": "our DFT code", "energy_above_hull_meV_per_atom": 29, "magnetic_order": "none"}, "notes_on_the_results": {"notes": ["The remaining notes are on the crystal's structure and ground state.", "The crystal's strongest bonds, judged by their lengths, formed layers before its relaxation, and now form a three-dimensional network."]}, "run_times": {"this_property": ["Our DFT code, r²SCAN+rVV10 single point with Bader charges (10 atoms, 120 k-points): 19 s on 16 vCPUs (Intel Xeon)."]}}